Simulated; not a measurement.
{"formula": "Mg14ZnMnO16", "space_group": "P4/mmm", "property": "magnetic ordering temperature, exchange couplings and magnons", "method": {"name": "r²SCAN linear response, with a classical Monte Carlo", "program": "The DFT code and UppASD 6.0.2"}, "notes": ["The spins are turned slightly, with all the electrons free to relax, and the energy is mapped on E = −Σ J e·e over pairs of unit vectors, so a positive J favours parallel spins.", "The response leaves out the U with which the crystal was relaxed.", "The Curie–Weiss temperature is much rougher than an ordering temperature, and can have the wrong sign where couplings compete.", "A coupling's neighbours are the number of such pairs that an atom of its first site has, on average.", "With the same couplings, quantum spins S would have mean-field and Curie–Weiss temperatures (S + 1)/S times as large as these classical ones.", "The remaining notes are on the crystal's structure and ground state.", "In our tests on oxides of divalent Mn or Ni, the gap in r²SCAN with a U was mostly too narrow, by up to 1.8 eV.", "r²SCAN+U can choose the wrong magnetic order, or give one to a crystal that really has none."], "caution": "Some of these results are doubtful; see the notes after them.", "structure": {"cell": {"a": 8.456, "c": 4.228}, "sites": [["Mg", "2e", 0, 0.5, 0.5], ["Mg", "4k", 0.2488, 0.2488, 0.5], ["Mg", "4l", 0.2497, 0, 0], ["Mg", "4n", 0.2477, 0.5, 0], ["Zn", "1b", 0, 0, 0.5], ["Mn", "1d", 0.5, 0.5, 0.5], ["O", "1a", 0, 0, 0], ["O", "1c", 0.5, 0.5, 0], ["O", "2f", 0, 0.5, 0], ["O", "4j", 0.2499, 0.2499, 0], ["O", "4m", 0.2519, 0, 0.5], ["O", "4o", 0.2427, 0.5, 0.5]], "relaxed_in": "r²SCAN+U (U = 1.7 eV on Mn)", "starting_structure": "a calculated one from the Materials Project"}, "values": {"neel_temperature_K": null, "mean_field_temperature_K": 147, "curie_weiss_temperature_K": -145, "model_keeps_the_order": true, "magnon_bandwidth_meV": 15, "fastest_magnon_speed_km_per_s": 9.9, "mean_spins_with_what_they_induce_μB": {"Mn": 4.97}, "chief_couplings": [{"pair": "Mn–Mn", "distance_Å": 4.23, "neighbours": 2, "spins": "opposed", "J_meV": -18.8}, {"pair": "Mn–Mn", "distance_Å": 8.46, "neighbours": 2, "spins": "parallel", "J_meV": 0.15}, {"pair": "Mn–Mn", "distance_Å": 8.46, "neighbours": 4, "spins": "half opposed", "J_meV": 0.0}]}, "ground_state": {"method": "r²SCAN+U", "program": "dft", "energy_above_hull_meV_per_atom": 13, "magnetic_order": "antiferromagnetic"}, "notes_on_the_results": {"notes": ["In this calculation it is an insulator.", "All of one atom's couplings add up to: Mn +38.0 meV. In such a sum each counts as positive where it favours this order. The model fades them out between 7 and 14 Å, and each sum is of the faded ones, though the chief couplings are given whole. In the model, parallel spins lie 38 meV per spin above this order, with the structure held.", "This order isn't quite stable in the model, but cooling it in UppASD finds nothing that is lower by a thousandth of its energy.", "In a classical Monte Carlo (UppASD) it orders at 4.8 K, against 147 K in mean field. Its couplings of over a twentieth of the strongest join the spins only into chains. The Monte Carlo's figure then rests on what little holds the order together, and on the shape of the sample that was simulated, so it isn't given as a value. Whether and where the real crystal orders would also depend on quantum fluctuations and on the anisotropy, which is left out.", "The magnons are from linear spin-wave theory without anisotropy. The long waves' speed in the slowest direction couldn't be settled.", "The response is on a k-mesh of 36 points, with a smearing of 0.05 eV.", "For Cr, Mn, Fe and Ni, r²SCAN's couplings are usually too strong (judging by Alaei et al., arXiv:2504.15764). Classical spins order too low, which partly hides that in the temperature."]}, "run_times": {"this_property": ["r²SCAN single point (64 atoms, 36 k-points, spin-polarised, light settings): 8 s on 16 vCPUs (AMD EPYC).", "r²SCAN single point with exchange couplings (64 atoms, 36 k-points, spin-polarised): 3.2 min on 16 vCPUs (Intel Xeon).", "UppASD, classical Heisenberg Monte Carlo temperature scan with the model's ground state and spin waves (2 spins and 38 couplings per cell, supercells of some thousands of spins): 2.6 min on 2 vCPUs (AMD EPYC).", "Together these used 59 vCPU-minutes."]}}